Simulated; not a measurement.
{"formula": "Ca2PtSnO6", "space_group": "P2_1/c", "property": "point defect", "of": {"defect": "Er on Ca's site"}, "method": {"name": "HSE06 supercell at one k-point, with the atoms held where r²SCAN left them after a search in PBEsol, and corrected for its size, with the 4f electrons of Er held in the core, as many as Er³⁺ has", "program": "VASP 6.6.1, with our DFT code for the band gap and the permittivities, and pydefect 0.10.1 for the correction", "known_error": "This sort of defect wasn't checked systematically, but donors' levels deeper than 0.1 eV were 0.3 eV from measured ones on average, and anion vacancies' 0.5 eV; any level at which the 4f shell of Er gains or loses an electron is missing, and so is any charge that needs one."}, "notes": ["Charges from +1 to −1 were calculated, in a supercell of 80 atoms whose images lie 10.9 Å apart. There, at one mean-value k-point, away from Γ, VASP relaxed ten defect structures with PBEsol, and then, with r²SCAN, the best at each charge that the defect held. A relaxation stops, often at its first step in the second functional, once it is predicted to gain under 4 meV more in the first or 8 meV in the second, and that gain is counted. One that runs out of steps may have up to 50 meV left. The size correction (after Kumagai and Oba) uses a static permittivity of 12.8 to 15.7 by axis.", "Only the nearest neighbours are listed, so longer bonds may be left out.", "In such a compound of Pt, HSE06's gap may be too wide as well as too narrow, and the levels' depths err with it.", "The remaining notes are on the crystal's structure and ground state.", "In our tests on compounds of Rh, Ir, Pd, Pt or Au with oxygen or a halogen, the gap in r²SCAN was typically 30 to 50% narrower than HSE06's, which may itself be too wide."], "caution": "Some of these results are doubtful; see the notes after them.", "values": {"host_band_gap_eV": 2.76, "stable_charges": [1, 0], "further_charges_may_be_stable": true, "transition_levels": [{"charges": "+1/0", "above_valence_band_eV": null, "below_conduction_band_eV": null}]}, "structure": {"cell": {"a": 5.456, "b": 5.64, "c": 9.451, "beta": 124.56}, "sites": [["Ca", "4e", 0.2319, 0.0589, 0.7487], ["Pt", "2a", 0, 0, 0], ["Sn", "2d", 0.5, 0, 0.5], ["O", "4e", 0.1398, 0.2014, 0.4462], ["O", "4e", 0.245, 0.6999, 0.4441], ["O", "4e", 0.3537, 0.0382, 0.2471]], "relaxed_in": "r²SCAN", "starting_structure": "a calculated one from the Alexandria database"}, "ground_state": {"method": "r²SCAN", "program": "our DFT code", "energy_above_hull_meV_per_atom": 37, "magnetic_order": "none"}, "notes_on_the_results": {"notes": ["VASP then ran HSE06 on two of the defect's structures and on the perfect cell, with the atoms held. Those are the states that were stable in r²SCAN or might become so, and the hybrid hasn't tested any other charge. The valence-band top is the perfect cell's highest level, moved by r²SCAN's step from its k-point to the true top, and the gap of 2.8 eV is HSE06's by our DFT code. These values leave out spin–orbit coupling, which narrows the ground state's gap by 0.09 eV.", "As the Fermi level rises through the gap, the defect's charge goes from +1 to 0. (+1/0) isn't settled: at a charge of 0, the study in r²SCAN, with self-interaction taken out, traps its electron, and the hybrid binds it less than that study does, and by under 0.6 eV if at all, on a structure from that study. It isn't known whether the defect can turn negative.", "Counting from the valence-band top, the study from r²SCAN's energies, in the same gap, has (+1/0) at 2.21 eV. That study's energy at a charge of 0 isn't plain r²SCAN's, whose self-interaction tends to spread a carrier. The trapped electron's energy is taken from its orbital, as calculated in the same structure without that carrier.", "At a charge of +1, it has 8 O at 2.25 to 2.61 Å, where Ca had 8 O at 2.30 to 2.79 Å.", "With self-interaction taken out, the study in r²SCAN traps an electron 0.55 eV from the conduction-band bottom, at a charge of 0. Methods can differ by half an eV or more on such a carrier, even on one structure.", "The 4f electrons of Er are held in the core, so any band edge, level or trapping that they would bring is left out. At a charge of −1 the extra electrons spread widely from each of the search's usual starting structures that settled in PBEsol, whose conduction band lies too low. So four distorted starting structures were relaxed again at a k-point where that band lies 0.10 eV higher. None gave a settled structure with those electrons localised in the gap. A DX centre isn't ruled out.", "These further numbers aren't settled. A state at a charge of 0 isn't counted, since a carrier is bound less than in r²SCAN with its self-interaction taken out. If it is counted, then by HSE06's own states, at +1 and 0, (+1/0) lies 0.24 eV below the conduction-band bottom.", "No starting structure put a second electron into the first one's distortion, so a state with two may lie lower than any here, which would deepen its level or add one."]}, "run_times": {"this_property": ["Our DFT code, r²SCAN single point (20 atoms, 36 k-points): 11 s on 4 vCPUs (AMD EPYC).", "Our DFT code, HSE06 single point with band energies (20 atoms, 40 k-points, bands at 2 k-points): 87 s on 16 vCPUs (AMD EPYC).", "Our DFT code, r²SCAN single point with band energies (20 atoms, 72 k-points, bands at 4 k-points): 14 s on 4 vCPUs (AMD EPYC).", "Our DFT code, r²SCAN DFPT Γ-point phonons, permittivity and Born charges with their ground state (20 atoms, 72 k-points, further k-points of its own for the field's response): 91 s on 16 vCPUs (AMD EPYC).", "pydefect, finite-size charge corrections, 14 runs: 2 to 3 s each on 4 vCPUs (AMD EPYC), summing to 32 s.", "Its runs, timed or not, include those on the perfect crystal, and the semilocal search for the defect's structures."]}}